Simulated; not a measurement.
{"title": "Electromigration: the electrons' wind on Si as it jumps into a vacancy of PtSi", "method": "Plane-wave PAW DFT, at 570 eV with a Fermi–Dirac smearing of 0.1 eV and no spin–orbit coupling, in a cell of 128 sites at the cold lattice. PBEsol relaxed this named jump's ends, from shaken starts, and its path, by a nudged elastic band of five images that also tried three routes to the side, and searched its start and top for lower electronic states. Other routes through the crystal weren't searched here. On a spline through that band, and with no further relaxation, 13 images gave self-consistent Hamiltonians on 4×4×4 k-points, which the program projected on s, p and d orbitals on 2×2×2. The highest energy is that of a parabola through the top three. The wind is from our own script, and not from that program. It sets each Hamiltonian into the infinite crystal, solves for the scattered waves at the Fermi level (broadened by 0.06 eV) to all orders, fills them as a current would with one relaxation time for all, and sums their work on the atom and its yielding neighbours. Between images it interpolates the Hamiltonians by a cubic, and takes more points of that wherever the force peaks. r²SCAN, RPBE and LAK take the same path, scaled to each one's own volume of the crystal, and start from the same spin state. This is a jump in the bulk, whereas atoms in a thin line mostly move along its boundaries and faces. LAK's energies aren't given.", "our tests": "From cells of 64 sites to ones of 108 or 125, r²SCAN's K changed by 1 to 11% for the own atoms of Al, Cu and Mo, by 9 µΩ·cm (over half of a value near zero) for Rh's, and by 40% for Ni in NiAl. From about 100 sites to twice as many, it changed by 7% for that jump and by 4% for one of Al in CuAl2. Twice as many images changed it by 2% or less for Mn in Cu and Nb in Al3Nb, by 3 and 12 µΩ·cm (17% and nearly all, of values near zero) for Ir in IrAl and Rh in RhSi, and by 6 to 48% for Co in Cu, Rh, Ir, W and Co2Si, whose electronic state seems to switch on the way. A band of 11 images changed it by at most 5% in five crooked jumps, and twice the broadening raised Mo's by 11%. On unrelaxed jumps in PBEsol, a rough second route through the program's own linear response gave the force at the top within about 15% in Cu and Al and 35% in Mo. The single relaxation time is untested, and matters most where electrons and holes nearly cancel.", "lab check": "This method missed its lab check. Against 14 firmly measured effective charges times resistivities, nearly all in noble or simple metals, the main method had the wrong sign in 1 (sodium, whose cold cell distorted), and erred by a factor of 1.7 on average, with a wrong sign counted as tenfold. Against 14 less certain ones it had the wrong sign in 4, and the factor was 3.3. In transition metals its sign was wrong in 3 of 4. Most measurements include the direct force, and laboratories differ severalfold. We found none for Ru, Mo, Rh, Ir, W or a compound.", "host": {"formula": "PtSi", "structure": "MnP type", "space group": "Pnma (62)", "a, b and c in PBEsol, Å": [5.58, 3.608, 5.919], "note": "In r²SCAN this crystal distorted by about 0.1 Å throughout its point defects' cells, so PBEsol relaxes it, and the other functionals only take that structure. In our separate runs the perfect crystal also has imaginary harmonic phonons in r²SCAN and RPBE, and very slight ones in PBEsol, though they hadn't converged with their meshes."}, "jump": {"sites": "from the Si site to another", "length, Å": 3.56, "in units of a, b and c": [0.14, -0.5, -0.5], "its path, in PBEsol": "With its copies this jump leads only within layers. By itself it then carries matter only that way, so K along the jump needn't be that of the drift. The path bends 0.7 Å off the straight line."}, "result": {"about": "K is the current's work over the whole jump, divided by the jump's length, the charge e and the current density. It's negative where the atom is pushed along the electrons' flow, towards the anode, and K over the metal's resistivity is the wind's part of this jump's effective charge Z*. The field's direct force isn't in it. An element's measured Z* combines all the jumps that carry it through the crystal, and a solute's also has the flow of vacancies around it.", "the wind's coefficient K, in µΩ·cm, for a current along the jump": {"PBEsol": -53, "r²SCAN": -58, "RPBE": -63, "LAK": -70}, "K with the Fermi level 0.05 eV lower and higher, in PBEsol": [-52, -53], "direction": "As calculated, with the current along the jump, the wind pushes it along the electrons' flow in each method, and their range is 28% of their mean. K's real sign may be the opposite, since this method often had the wrong sign against the few, uncertain measurements in transition metals.", "K for other currents, over the jump's length in their direction, in PBEsol": {"along b": -151, "along c": -20}, "the size of its mean force at 10 MA/cm², in PBEsol, eV/µm": 0.053, "the highest energy over the start, with no current, eV": {"PBEsol": 1.54, "r²SCAN": 1.46, "RPBE": 1.33}, "rates": {"about": "The common logarithm of (kT/h) exp(−E/kT), per second, for this jump once the vacancy is there, with the highest energy as E. The prefactor is assumed, so it may be a power of ten or two off. In our tests, larger cells changed such barriers by up to 7%, or by up to about 2.5 powers of ten at 105 °C.", "105 °C": {"PBEsol": -7.6, "r²SCAN": -6.6, "RPBE": -4.8}, "400 °C": {"PBEsol": 1.6, "r²SCAN": 2.2, "RPBE": 3.2}}}, "along the path, in PBEsol": {"the atom's progress along the jump at each image, Å": [0.06, 0.28, 0.53, 0.81, 1.13, 1.46, 1.79, 2.09, 2.38, 2.68, 2.98, 3.24, 3.48], "energy at each image, eV": [0.0, 0.21, 0.69, 1.22, 1.51, 1.49, 1.38, 1.31, 1.18, 0.91, 0.48, 0.14, 0.0], "K in each stretch between images, µΩ·cm": [-21, -14, -51, -127, -113, -49, -15, -36, -59, -52, -45, -48], "its nearest atoms in PBEsol, Å": {"at the start": ["1 Pt at 2.40", "1 Pt at 2.45", "2 Pt at 2.47", "1 Pt at 2.63", "1 Pt at 2.68", "1 Si at 2.82", "1 Si at 2.86"], "at the top": ["1 Pt at 2.33", "2 Pt at 2.36", "1 Si at 2.42", "1 Pt at 2.45", "1 Si at 2.72"]}, "the whole defect's resistivity, µΩ·cm per at.%": {"by our script, with Ziman's formula, along the jump": {"at the start": 16.2, "at the middle image": 27.6}}}, "series": ["The electrons' wind on the host atoms in conductors for wiring"], "structures, in PBEsol": {"crystal": {"primitive vectors, Å": [[0.0, -3.6078, 0.0], [-5.5804, 0.0, 0.0], [0.0, 0.0, -5.9187]], "atoms, Å": ["Si -1.7996 -2.7058 -2.4607", "Si -3.7808 -0.9019 -3.4579", "Si -4.5898 -2.7058 -0.4986", "Si -0.9906 -0.9019 -5.42", "Pt -2.8051 -2.7058 -4.7822", "Pt -2.7753 -0.9019 -1.1365", "Pt -0.0149 -2.7058 -4.0958", "Pt -5.5654 -0.9019 -1.8229"], "supercell, in primitive vectors": [[-2, 2, 0], [-2, -2, 0], [2, 0, 2]]}, "the jump's two sites, Å": [[-1.7996, -2.7058, -2.4607], [-0.9906, -4.5097, -5.42]], "the atom and its nearest at the start, from its first site": ["Si 0.01 -0.017 -0.054", "Pt 1.841 0.041 -1.603", "Pt -0.971 -1.805 1.313", "Pt -0.974 1.786 1.32", "Pt -0.983 0.034 -2.318", "Pt 1.807 -1.805 0.637", "Pt 1.805 1.83 0.678", "Si -1.926 -1.804 -1.061", "Si -1.982 1.792 -1.008", "Si 2.786 0 1.96", "Si -2.779 -0.001 1.95", "Si 0.809 1.748 -2.948", "Si 0.01 -3.592 -0.054", "Si 0.805 -1.804 2.95", "Si 0.799 1.795 2.971", "Si -0.006 3.601 0.003", "Pt -1.006 0.001 3.6", "Si 3.538 -1.805 -1.048", "Si 3.571 1.791 -1.003", "Pt -3.799 0.005 -1.646", "Pt -3.731 -1.804 0.614"], "the atom and its nearest at the top, from its first site": ["Si 0.155 -1.156 -0.757", "Pt 1.898 0.131 -1.625", "Pt 1.944 -1.726 0.675", "Pt -1.018 0.059 -2.41", "Si -2.144 -1.792 -1.15", "Pt -0.943 -1.947 1.287", "Si -0.053 -3.769 -0.021", "Pt 1.786 -3.538 -1.563", "Pt -1.022 -3.649 -2.313", "Si 3.642 -1.802 -1.029", "Si -1.897 1.748 -0.955", "Si 0.794 1.782 -2.955", "Pt 1.807 1.915 0.671", "Si 0.803 -1.766 2.934", "Pt -1.041 1.824 1.35", "Si 2.766 0.09 1.964", "Pt -0.972 -1.83 -4.598", "Si -2.724 0.003 1.906", "Pt -3.77 -1.763 0.624", "Si 2.709 -0.033 -3.911", "Pt -3.83 0.037 -1.656"]}, "run_times": ["PBEsol relaxation of the perfect crystal (8 atoms): 22 s on 8 vCPUs (AMD EPYC).", "PBEsol relaxations and nudged elastic band in the DFT code (127 atoms): 4,571 s on 16 vCPUs (AMD EPYC).", "PBEsol single points along a jump, with their models in local orbitals, in the DFT code (127 atoms): 8,114 s on 32 vCPUs (Intel Xeon).", "r²SCAN stresses of the perfect crystal, for its volume, in the DFT code (8 atoms): 45 s on 8 vCPUs (AMD EPYC).", "r²SCAN single points along a jump, with their models in local orbitals, in the DFT code (127 atoms): 4,980 s on 32 vCPUs (AMD EPYC).", "RPBE stresses of the perfect crystal, for its volume, in the DFT code (8 atoms): 37 s on 8 vCPUs (AMD EPYC).", "RPBE single points along a jump, with their models in local orbitals, in the DFT code (127 atoms): 6,995 s on 32 vCPUs (Intel Xeon).", "LAK stresses of the perfect crystal, for its volume, in the DFT code (8 atoms): 73 s on 8 vCPUs (Intel Xeon).", "LAK single points along a jump, with their models in local orbitals, in the DFT code (127 atoms): 6,567 s on 32 vCPUs (Intel Xeon).", "PBEsol residual resistivity in the DFT code (127 atoms): 487 s on 16 vCPUs (AMD EPYC)."]}